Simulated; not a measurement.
{"formula": "Sc3BiSb2", "space_group": "Immm", "property": "Bader charges", "method": {"name": "r²SCAN+rVV10, with Bader's analysis of the density", "program": "our DFT code", "known_error": "In our tests on over 100 crystals, our DFT code's and VASP's mean charges of an element differed by 0.01 e in the median, and by about 0.3 e at most, in perchlorates, where our DFT code's match a calculation with all the electrons."}, "notes": ["A Bader charge is not an oxidation state: in a salt it's usually smaller, and in an alloy it also counts how the atoms share the space.", "Our own script averages the atoms' charges, and gives any maximum of the density on a bond between two like atoms of a non-metal or metalloid to those atoms.", "Electrons between the atoms, as in an electride, count as an atom's unless the density has a maximum there.", "The values leave out spin–orbit coupling."], "structure": {"cell": {"a": 4.17, "b": 5.902, "c": 12.525}, "sites": [["Sc", "2a", 0, 0, 0], ["Sc", "4i", 0, 0, 0.3293], ["Bi", "2d", 0.5, 0, 0.5], ["Sb", "4j", 0.5, 0, 0.1654]], "relaxed_in": "r²SCAN+rVV10", "starting_structure": "a calculated one from the Alexandria database"}, "values": {"mean_charges_e": {"Sc": 1.57, "Bi": -1.49, "Sb": -1.61}, "mean_basin_volumes_Å3": {"Sc": 12.4, "Bi": 39.5, "Sb": 38.8}}, "ground_state": {"method": "r²SCAN+rVV10", "program": "our DFT code", "energy_above_hull_meV_per_atom": 6, "magnetic_order": "none"}, "run_times": {"this_property": ["Our DFT code, r²SCAN+rVV10 single point with Bader charges (6 atoms, 560 k-points): 13 s on 4 vCPUs (AMD EPYC)."]}}